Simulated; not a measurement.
{"material": "amorphous SiO₂/largely crystalline HfO₂ with an oxide layer of 75% Hg and 25% Ta", "family": "dipole layers between amorphous silica and largely crystalline hafnia", "design": {"dopant": "Hg", "codopant": "Ta", "share": 25}, "added_cations_1e14_per_cm2": {"Hg": 5.44, "Ta": 1.81}, "method": "Learned potentials made this structure. NEP89 quenched the two films, and PET-MAD relaxed them, and then, with every mass set to 25 u, melted the middle of the stack at 5000 K, held it at 3200 K for 4.5 ps, cooled it to 1400 K in 9 ps and then to 100 K, and relaxed it. r²SCAN at 500 eV (PAW, Γ point, dipole correction) then relaxed it for up to 12 steps, towards 0.12 eV/Å. Atoms tagged 0 stayed where the potentials put them, and those tagged 2 moved as one body. The undoped stacks' and crystalline oxides' values were calculated beforehand in the DFT code, with the same PAW files. A threshold shift is the vacuum step of a blank, which is the same stack with a layer of HfO₂, less this stack's.", "check_against_measurements": "This method missed its check: for six elements, differences between mean shifts were 0.32 V off, where 0.25 was allowed and predicting no change gives 0.44. That supports a large change's direction, and not its size. The other quantities are unchecked. No measured shift was compared for Hg.", "limits": "There is no silicon channel, gate metal or fixed charge, and the layer was put at the interface by hand. The potentials have no explicit long-range electrostatics. PET-MAD's energies favour large dipoles more than r²SCAN's do, so it probably exaggerates differences between layers. The slab's free faces can set its gap. The melt's height is fixed by an assumed volume for each oxide, which the added thickness mostly repeats.", "note": "This is one small glass. Its step scatters from glass to glass by 0.6 to 1.2 V, depending on the layer, so only the mean of many is a prediction. A state's shares are as the DFT code divides it among the atoms, and another division would give other shares.", "zero_of_the_shifts": "The blank only adds HfO₂ to HfO₂, which should shift nothing, yet its vacuum step lies 0.26 ± 0.05 V from that of the stack with no layer, for an unknown cause. So the zero of these shifts is unsure by about that much, and those from the blank were mostly more negative than the measured ones.", "r2SCAN": {"vacuum_step_hafnia_less_silica_eV": -0.763, "slab_gap_eV": 2.912, "highest_filled_state_shares": {"O": 0.92, "Si": 0.0, "Hf": 0.04, "Ta": 0.0, "Hg": 0.03}, "lowest_empty_state_shares": {"O": 0.58, "Si": 0.02, "Hf": 0.03, "Ta": 0.02, "Hg": 0.34}, "threshold_shift_V": -0.243, "largest_force_left_eV_per_angstrom": 0.529, "dopants": {"Hg": {"effective_coordination_number": 2.05, "oxygen_bond_angstrom": 2.122, "share_of_its_oxygens_on_Si": 0.27, "share_of_its_oxygens_on_Hf": 0.64}, "Ta": {"effective_coordination_number": 5.02, "oxygen_bond_angstrom": 1.927, "share_of_its_oxygens_on_Si": 0.36, "share_of_its_oxygens_on_Hf": 0.55}}, "Si_O_Si_bridges": 44, "oxygens_on_one_Si": 8, "O_O_bonds": 1}, "structure_from_the_learned_potentials": {"cell_angstrom": [10.5, 10.5, 29.0], "elements": "O Si O Si O O O O O O Si O Si O O O O Si O Si O O O Si O O Si O O O O Si Si Si O O Si O Si O O O O O O O Si Si Si O Si O Si Si O Si O O O O Si O Si Si O O O O O O Si O O Hf O O Hf Hf Hf Hf O Hf O O Hf O Hf Hf Hf Hf O Hf O O O Hf O O Hf Hf O O O O O O O O O O O Hf Hf O O O O O Hf O Hf Hf O Hf Hf O O O Hf O O O O O O O Hf O O O O O O O O O O Ta O O Hg Hg Hg O O O Hg O Ta O O Hg Hg", "tags": "0111001110100100101001000110011000001110001100011101000001111011111110112112122221121222211112211221122221221212112122212112111222211211111212111111111111111111111", "positions_angstrom": [[3.092, 1.121, 7.467], [0.587, 9.232, 12.368], [5.19, 6.085, 9.757], [5.939, 9.164, 10.759], [2.183, 6.984, 5.676], [3.866, 6.94, 7.717], [1.84, 2.431, 9.191], [0.105, 6.784, 10.511], [2.79, 0.94, 11.598], [9.058, 6.115, 8.385], [2.856, 10.04, 10.779], [5.565, 9.463, 7.309], [1.804, 0.98, 8.433], [0.408, 4.516, 9.346], [3.583, 2.873, 5.653], [0.832, 9.074, 6.314], [8.723, 1.406, 10.151], [8.568, 6.41, 6.875], [2.036, 10.228, 9.398], [7.041, 9.083, 7.87], [3.903, 4.361, 7.95], [10.386, 7.875, 12.842], [1.005, 6.893, 7.988], [4.42, 4.039, 6.436], [9.868, 6.897, 5.985], [3.974, 6.367, 12.192], [7.247, 10.342, 13.262], [9.535, 0.22, 5.306], [8.294, 2.97, 7.936], [2.048, 8.913, 11.632], [6.542, 10.205, 11.791], [8.001, 0.454, 5.839], [0.483, 0.132, 6.041], [3.167, 1.306, 5.862], [6.786, 10.088, 5.101], [8.024, 4.979, 6.252], [1.809, 3.9, 9.913], [6.072, 7.765, 11.527], [7.836, 4.644, 11.94], [7.524, 7.674, 7.117], [7.779, 2.079, 5.66], [0.487, 0.898, 7.488], [6.887, 9.046, 9.456], [8.82, 5.871, 12.198], [7.997, 10.326, 7.368], [5.934, 3.531, 6.643], [3.774, 6.914, 6.072], [7.865, 2.653, 9.521], [1.755, 2.098, 12.215], [10.199, 9.945, 11.202], [7.532, 3.424, 6.584], [5.509, 3.032, 15.888], [3.947, 5.738, 8.823], [5.308, 9.598, 5.712], [4.627, 8.132, 5.36], [0.841, 7.464, 6.464], [4.285, 0.281, 5.294], [6.267, 2.324, 9.59], [4.375, 9.554, 10.479], [7.285, 9.131, 14.292], [9.497, 0.883, 11.481], [4.343, 5.45, 5.608], [0.042, 6.083, 9.063], [5.335, 6.352, 11.361], [8.19, 3.908, 10.536], [0.871, 5.459, 12.817], [0.197, 1.919, 11.788], [2.724, 5.272, 9.786], [8.606, 0.643, 12.819], [1.712, 0.873, 5.23], [10.336, 6.435, 12.09], [7.751, 3.663, 13.214], [3.771, 3.12, 21.892], [7.109, 8.971, 16.377], [2.377, 1.371, 20.152], [8.971, 8.366, 23.847], [8.863, 10.036, 19.828], [10.268, 3.115, 23.475], [2.357, 8.368, 22.374], [5.02, 3.116, 23.476], [6.492, 10.116, 22.084], [8.867, 1.25, 17.09], [1.342, 9.917, 16.648], [9.02, 6.615, 21.889], [3.483, 7.649, 16.502], [8.971, 1.368, 23.846], [10.268, 6.615, 23.474], [10.269, 10.114, 23.476], [7.605, 1.366, 22.371], [10.319, 8.782, 17.423], [10.342, 0.335, 18.551], [3.67, 3.124, 19.76], [7.868, 10.099, 18.133], [9.02, 10.114, 21.889], [3.722, 8.368, 23.85], [4.962, 1.469, 17.273], [8.618, 7.452, 17.546], [3.722, 4.872, 23.851], [2.356, 4.869, 22.375], [1.901, 6.726, 19.298], [9.15, 9.87, 16.113], [0.912, 4.866, 23.897], [3.722, 1.369, 23.849], [8.972, 4.867, 23.847], [1.243, 6.618, 22.086], [2.573, 4.837, 20.199], [9.022, 3.116, 21.888], [6.165, 8.365, 23.895], [5.472, 7.778, 16.437], [6.493, 3.115, 22.086], [3.53, 6.517, 18.192], [5.019, 10.115, 23.476], [1.817, 0.982, 18.076], [5.898, 10.484, 16.465], [6.164, 1.365, 23.897], [0.862, 10.178, 13.625], [1.242, 3.116, 22.087], [1.243, 10.118, 22.087], [7.606, 4.866, 22.371], [7.852, 1.325, 20.312], [2.355, 1.367, 22.375], [7.421, 3.062, 19.387], [5.326, 8.376, 19.596], [7.605, 8.366, 22.372], [4.161, 9.847, 19.841], [5.457, 4.032, 19.383], [3.076, 6.143, 15.275], [3.771, 10.117, 21.891], [5.019, 6.615, 23.475], [6.492, 6.615, 22.084], [3.771, 6.618, 21.891], [0.618, 1.681, 16.343], [4.972, 1.312, 19.407], [0.914, 8.366, 23.899], [1.94, 2.138, 13.797], [7.849, 8.346, 20.318], [8.885, 6.739, 19.499], [9.195, 2.948, 18.357], [3.402, 10.194, 18.051], [0.914, 1.365, 23.899], [10.241, 8.429, 19.446], [6.164, 4.864, 23.897], [1.397, 7.489, 17.405], [6.948, 2.071, 17.757], [2.179, 3.476, 11.446], [3.029, 9.142, 14.996], [3.314, 1.17, 15.919], [1.773, 0.578, 15.132], [6.257, 0.977, 13.887], [0.09, 5.77, 19.2], [5.353, 2.672, 11.358], [0.55, 5.079, 14.844], [10.357, 4.414, 17.199], [2.533, 8.426, 20.249], [3.046, 2.629, 17.943], [4.953, 3.153, 13.286], [5.389, 6.265, 19.548], [8.243, 2.213, 15.442], [6.691, 2.653, 14.516], [7.81, 5.042, 20.077], [6.322, 5.204, 11.869], [3.87, 4.611, 14.222], [3.555, 7.931, 13.464]]}, "structure_after_r2SCAN": {"cell_angstrom": [10.5, 10.5, 29.0], "elements": "O Si O Si O O O O O O Si O Si O O O O Si O Si O O O Si O O Si O O O O Si Si Si O O Si O Si O O O O O O O Si Si Si O Si O Si Si O Si O O O O Si O Si Si O O O O O O Si O O Hf O O Hf Hf Hf Hf O Hf O O Hf O Hf Hf Hf Hf O Hf O O O Hf O O Hf Hf O O O O O O O O O O O Hf Hf O O O O O Hf O Hf Hf O Hf Hf O O O Hf O O O O O O O Hf O O O O O O O O O O Ta O O Hg Hg Hg O O O Hg O Ta O O Hg Hg", "tags": "0111001110100100101001000110011000001110001100011101000001111011111110112112122221121222211112211221122221221212112122212112111222211211111212111111111111111111111", "positions_angstrom": [[3.092, 1.121, 7.467], [0.691, 9.216, 12.325], [5.191, 6.108, 9.748], [6.01, 9.186, 10.771], [2.183, 6.984, 5.676], [3.866, 6.94, 7.717], [1.829, 2.43, 9.194], [0.122, 6.83, 10.486], [2.881, 0.936, 11.578], [9.058, 6.115, 8.385], [2.933, 10.042, 10.735], [5.565, 9.463, 7.309], [1.804, 0.98, 8.433], [0.41, 4.527, 9.354], [3.583, 2.873, 5.653], [0.832, 9.074, 6.314], [8.792, 1.427, 10.153], [8.568, 6.41, 6.875], [2.064, 10.23, 9.392], [7.041, 9.083, 7.87], [3.903, 4.361, 7.95], [10.531, 7.858, 12.861], [1.005, 6.893, 7.988], [4.42, 4.039, 6.436], [9.868, 6.897, 5.985], [3.996, 6.404, 12.183], [7.323, 10.429, 13.276], [9.535, 0.22, 5.306], [8.294, 2.97, 7.936], [2.141, 8.896, 11.581], [6.615, 10.214, 11.82], [8.001, 0.454, 5.839], [0.483, 0.132, 6.041], [3.167, 1.306, 5.862], [6.786, 10.088, 5.101], [8.024, 4.979, 6.252], [1.82, 3.914, 9.889], [6.1, 7.782, 11.54], [7.866, 4.731, 11.909], [7.524, 7.674, 7.117], [7.779, 2.079, 5.66], [0.487, 0.898, 7.488], [6.938, 9.051, 9.462], [8.768, 6.032, 12.119], [7.997, 10.326, 7.368], [5.934, 3.531, 6.643], [3.774, 6.914, 6.072], [7.913, 2.669, 9.53], [1.844, 2.109, 12.136], [10.238, 9.923, 11.212], [7.532, 3.424, 6.584], [5.648, 3.248, 15.892], [3.947, 5.738, 8.823], [5.308, 9.598, 5.712], [4.627, 8.132, 5.36], [0.841, 7.464, 6.464], [4.285, 0.281, 5.294], [6.32, 2.33, 9.621], [4.457, 9.588, 10.46], [7.353, 9.255, 14.356], [9.568, 0.885, 11.466], [4.343, 5.45, 5.608], [0.042, 6.094, 9.053], [5.359, 6.377, 11.339], [8.239, 3.93, 10.549], [0.727, 5.334, 12.706], [0.292, 1.896, 11.765], [2.72, 5.296, 9.776], [8.696, 0.693, 12.822], [1.712, 0.873, 5.23], [10.327, 6.459, 12.045], [7.84, 3.799, 13.232], [3.979, 3.366, 21.927], [7.17, 9.134, 16.43], [2.486, 1.625, 20.217], [9.18, 8.613, 23.882], [8.994, 10.265, 19.892], [10.476, 3.361, 23.51], [2.565, 8.614, 22.409], [5.228, 3.362, 23.512], [6.7, 10.362, 22.12], [8.731, 1.424, 17.203], [1.332, 10.465, 16.549], [9.229, 6.861, 21.924], [3.574, 7.714, 16.48], [9.179, 1.615, 23.882], [10.476, 6.861, 23.51], [10.478, 10.361, 23.511], [7.814, 1.612, 22.406], [10.334, 8.994, 17.448], [10.412, 0.56, 18.541], [3.855, 3.403, 19.81], [7.933, 10.251, 18.23], [9.228, 10.361, 21.924], [3.931, 8.615, 23.885], [5.087, 1.725, 17.273], [8.736, 7.664, 17.608], [3.93, 5.118, 23.886], [2.564, 5.115, 22.41], [2.072, 6.949, 19.38], [9.186, 10.086, 16.179], [1.121, 5.112, 23.932], [3.93, 1.615, 23.884], [9.18, 5.114, 23.883], [1.451, 6.864, 22.121], [2.732, 5.098, 20.228], [9.23, 3.362, 21.924], [6.373, 8.611, 23.93], [5.536, 7.989, 16.456], [6.702, 3.361, 22.121], [3.554, 6.639, 18.158], [5.228, 10.361, 23.511], [1.939, 1.246, 18.325], [6.13, 10.775, 16.509], [6.372, 1.612, 23.933], [1.063, 10.184, 13.551], [1.451, 3.362, 22.123], [1.451, 10.364, 22.122], [7.815, 5.112, 22.406], [8.022, 1.567, 20.329], [2.563, 1.613, 22.41], [7.604, 3.333, 19.488], [5.479, 8.615, 19.509], [7.814, 8.612, 22.407], [4.316, 10.066, 19.872], [5.61, 4.338, 19.431], [3.172, 6.258, 15.218], [3.979, 10.363, 21.926], [5.227, 6.861, 23.51], [6.7, 6.862, 22.119], [3.98, 6.865, 21.926], [0.915, 1.394, 16.238], [5.048, 1.591, 19.453], [1.122, 8.612, 23.934], [2.087, 2.169, 13.729], [8.002, 8.568, 20.349], [9.051, 6.98, 19.59], [9.31, 3.127, 18.348], [3.468, 10.513, 18.09], [1.122, 1.611, 23.934], [10.386, 8.656, 19.469], [6.372, 5.111, 23.932], [1.624, 8.071, 17.334], [6.996, 2.359, 17.867], [2.259, 3.494, 11.411], [3.206, 9.288, 14.946], [3.689, 1.327, 15.725], [2.273, 0.579, 14.882], [6.358, 1.1, 13.863], [0.266, 6.044, 19.08], [5.418, 2.684, 11.384], [0.597, 5.036, 14.763], [10.485, 4.616, 17.185], [2.737, 8.681, 20.253], [3.123, 2.848, 17.972], [4.998, 3.195, 13.315], [5.548, 6.531, 19.581], [8.32, 2.342, 15.473], [6.786, 2.783, 14.501], [8.003, 5.282, 20.115], [6.324, 5.209, 11.836], [3.949, 4.688, 14.207], [3.67, 7.992, 13.416]]}, "run_times": ["melt and quench of 2 cells with the learned potential PET-MAD, 64 runs (163 atoms): 2,090 to 4,747 s each on 4 vCPUs (AMD EPYC, Intel Xeon).", "r²SCAN relaxation, 121 runs (163 atoms): 178 to 1,068 s each on 16 vCPUs (AMD EPYC, Intel Xeon).", "HSE06 single point, 3 runs (163 atoms): 569 to 988 s each on 16 vCPUs (AMD EPYC, Intel Xeon)."]}